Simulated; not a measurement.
{"formula": "La4PtSe3", "space_group": "Cmmm", "property": "band gap", "method": {"name": "HSE06, without phonons or spin–orbit coupling", "program": "dft", "known_error": "In our tests HSE06 closed several narrow gaps, of up to 0.3 eV, and an optical one of 0.75 eV. A zero can also be false where the real crystal has a lower symmetry."}, "notes": ["The calculation keeps the crystal's symmetry, so it could miss a gap that needs orbitals or charges to order, or atoms to pair."], "values": {"band_gap_eV": 0.0, "band_gap_with_spin_orbit_eV": null}, "structure": {"cell": {"a": 8.662, "b": 12.361, "c": 4.222}, "sites": [["La", "4g", 0.2671, 0, 0], ["La", "4j", 0, 0.2487, 0.5], ["Pt", "2c", 0.5, 0, 0.5], ["Se", "2d", 0, 0, 0.5], ["Se", "4e", 0.25, 0.25, 0]], "relaxed_in": "r²SCAN+rVV10", "starting_structure": "a calculated one from the Alexandria database"}, "ground_state": {"method": "r²SCAN+rVV10", "program": "dft", "energy_above_hull_meV_per_atom": 26, "band_gap_eV": 0.0, "band_gap_with_spin_orbit_eV": 0.0, "magnetic_order": "none"}, "notes_on_the_results": {"notes": ["HSE06 with spin–orbit coupling wasn't run, since so plain a metal would have no gap with it either."]}, "run_times": {"this_property": ["HSE06 single point with band energies (8 atoms, 105 k-points, bands at 11 k-points): 12 min on 16 vCPUs (AMD EPYC 7R43).", "HSE06 single point (8 atoms, 105 k-points): 96 s on 16 vCPUs (AMD EPYC).", "Together these used 3.6 vCPU-hours."]}}